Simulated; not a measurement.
{"formula": "NiSeO2", "space_group": "P1", "property": "band gap and magnetic moments under pressure", "method": {"name": "r²SCAN+U (U = 2.4 eV on Ni), from cells of slightly less and more volume with the shape and atoms relaxed, at 0 K", "program": "dft", "known_error": "In our tests of r²SCAN on nine mostly stiff crystals without moments, the gap's dE/d ln V was on average 1.0 eV from the measured one and its dE/dP 7 meV per GPa, though a soft crystal's error per GPa can be many times that, and those tests say nothing of a magnet's slopes."}, "notes": ["The remaining notes are on the crystal's structure and ground state.", "In our tests on oxides of divalent Mn or Ni, the gap in r²SCAN with a U was mostly too narrow, by up to 1.8 eV.", "r²SCAN+U can choose the wrong magnetic order, or give one to a crystal that really has none."], "caution": "The crystal's structure or ground state is in some doubt; see the notes after the results.", "structure": {"cell": {"a": 3.551, "b": 5.458, "c": 7.013, "alpha": 82.56, "beta": 62.29, "gamma": 94.15}, "sites": [["Ni", "1a", 0, 0, 0], ["Ni", "1a", 0.5244, 0.3793, 0.4029], ["Se", "1a", 0.2404, 0.8917, 0.2679], ["Se", "1a", 0.8688, 0.4967, 0.859], ["O", "1a", 0.1924, 0.2857, 0.7199], ["O", "1a", 0.2106, 0.7567, 0.8008], ["O", "1a", 0.0571, 0.5617, 0.3913], ["O", "1a", 0.8372, 0.3341, 0.1015]], "relaxed_in": "r²SCAN+U (U = 2.4 eV on Ni)", "starting_structure": "a calculated one from the Alexandria database"}, "values": {"gap_slope_with_pressure_meV_per_GPa": -51.1, "gap_slope_with_log_volume_eV": 1.95, "least_direct_gap_slope_with_log_volume_eV": 1.39, "log_moment_slope_with_log_volume": 0.08, "hydrostatic_bulk_modulus_GPa": 38.2}, "ground_state": {"method": "r²SCAN+U", "program": "dft", "energy_above_hull_meV_per_atom": 266, "band_gap_eV": 1.45, "magnetic_order": "antiferromagnetic"}, "notes_on_the_results": {"notes": ["With 2% less and more volume (steps of 0.02 in ln V), and the shape and atoms relaxed, in the same magnetic order, the pressure changes by +0.78 and −0.75 GPa, which is a bulk modulus of 38.2 GPa. Each 1% of volume changes a by 0.40%, b by 0.46% and c by 0.34%, and the angles too.", "The r²SCAN+U gap changes by −41 meV when squeezed and by +37 meV when stretched, so dE/d ln V is 1.95 eV and dE/dP is −51.1 meV per GPa.", "The least direct gap changes by −30 meV when squeezed and by +26 meV when stretched, so its dE/d ln V is 1.39 eV and its dE/dP is −36.3 meV per GPa.", "The integral of the spin density's size, which is 0.46 μB per atom, changes by −0.15% when squeezed and by +0.15% when stretched, so d ln m/d ln V is 0.08.", "The remaining notes are on the crystal's structure and ground state.", "The crystal's relaxation moved far from the starting structure.", "Started from a learned potential's guess instead, DFT relaxes the crystal into another form, with space group P1 and 15.11 Å³ per atom, which is 7 meV per atom lower, and which the energy above the hull doesn't count."]}, "run_times": {"this_property": ["r²SCAN+U relaxation in a fixed cell, 11 runs (16 atoms, 180 k-points, spin-polarised): from 43 s (2 steps) to 3.4 min (7 steps) on 16 vCPUs, summing to 18 min.", "r²SCAN+U single point with band energies, 3 runs (16 atoms, 180 k-points, spin-polarised): from 27 s to 60 s (both of those: bands at 72 k-points) on 16 vCPUs, summing to 2.2 min.", "Together these used 5.5 vCPU-hours."]}}